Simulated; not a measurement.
{"formula": "MgCd3S4", "space_group": "P-43m", "property": "point defect", "of": {"defect": "S vacancy"}, "method": {"name": "HSE06 supercell at one k-point, with the atoms held where r²SCAN+rVV10 left them after a search in PBEsol, and corrected for its size", "program": "VASP 6.6.1, with our DFT code for the band gap and the permittivities, and pydefect 0.10.1 for the correction", "known_error": "Seven anion vacancies' levels were 0.5 eV from measured ones on average."}, "notes": ["Charges from +2 to −2 were calculated, in a supercell of 48 atoms whose images lie 10.0 Å apart. There, at one mean-value k-point, away from Γ, VASP relaxed 13 defect structures with PBEsol, and then, with r²SCAN+rVV10, the best at each charge that the defect held. A relaxation stops, often at its first step in the second functional, once it is predicted to gain under 4 meV more in the first or 8 meV in the second, and that gain is counted. One that runs out of steps may have up to 50 meV left. The size correction (after Kumagai and Oba) uses a static permittivity of 8.1.", "The remaining notes are on the crystal's structure and ground state.", "The gap in r²SCAN+rVV10 is typically 20 to 30% too narrow, by our tests."], "caution": "Some of these results are doubtful; see the notes after them.", "values": {"host_band_gap_eV": 2.7, "stable_charges": [2, 0], "transition_levels": [{"charges": "+2/0", "above_valence_band_eV": 1.5, "below_conduction_band_eV": 1.19}]}, "structure": {"cell": {"a": 5.798}, "sites": [["Mg", "1a", 0, 0, 0], ["Cd", "3c", 0, 0.5, 0.5], ["S", "4e", 0.2435, 0.2435, 0.2435]], "relaxed_in": "r²SCAN+rVV10", "starting_structure": "a calculated one from the Alexandria database"}, "ground_state": {"method": "r²SCAN+rVV10", "program": "our DFT code", "energy_above_hull_meV_per_atom": 17, "magnetic_order": "none"}, "notes_on_the_results": {"notes": ["VASP then ran HSE06 on four of the defect's structures and on the perfect cell, with the atoms held. Those are the states that were stable in r²SCAN or might become so, and the hybrid hasn't tested any other charge. The valence-band top is the perfect cell's highest level, moved by r²SCAN's step from its k-point to the true top, and the gap of 2.7 eV is HSE06's by our DFT code.", "As the Fermi level rises through the gap, the defect's charge goes from +2 to 0. (+2/0) lies 1.50 eV above the valence-band top and 1.19 eV below the conduction-band bottom. It takes more than one electron at once (negative U), and there the charge +1 lies 0.46 eV higher. No negative state was found to be stable in the gap (though the crossing (0/−1) lies only 0.50 eV inside the conduction band).", "Counting from the valence-band top, the study from r²SCAN+rVV10's energies, in the same gap, has (+2/0) at 1.29 eV.", "At a charge of +2, its nearest Mg (at first 2.45 Å away) moves about 0.6 Å outwards, and its 3 nearest Cd (at first 2.53 Å away) move about 0.6 Å outwards. At a charge of 0, its nearest Mg (at first 2.45 Å away) moves about 0.35 Å outwards, and its 3 nearest Cd (at first 2.53 Å away) move about 0.55 Å inwards.", "HSE06 often makes so wide a gap too narrow, by a few tenths of an eV or, in the widest, by over 2 eV, so levels may lie further from one edge or both than is given, and one just inside the true gap may be missed."]}, "run_times": {"this_property": ["Our DFT code, r²SCAN single point, 2 runs (8 atoms): 6 s (54 k-points) and 8 s (256 k-points) on 4 vCPUs (AMD EPYC).", "Our DFT code, r²SCAN single point with band energies, 3 runs (8 atoms): from 7 s (54 k-points, bands at 2 k-points) to 9 s (54 k-points, bands at 19 k-points) on 4 vCPUs (AMD EPYC), summing to 24 s.", "Our DFT code, HSE06 single point (8 atoms, 54 k-points): 14 s on 16 vCPUs (AMD EPYC).", "Our DFT code, r²SCAN DFPT Γ-point phonons, permittivity and Born charges with their ground state (8 atoms, 5×5×5 k-mesh, further k-points of its own for the field's response): 25 s on 16 vCPUs (AMD EPYC).", "pydefect, finite-size charge corrections, 17 runs: 1 to 3 s each on 4 vCPUs (AMD EPYC), summing to 40 s.", "Its runs, timed or not, include those on the perfect crystal, and the semilocal search for the defect's structures."]}}